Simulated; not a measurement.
{"formula": "La5Ge2Bi", "space_group": "I4/mcm", "property": "magnetic ground state among collinear orders", "method": {"name": "r²SCAN", "program": "dft", "known_error": "On metals with no moment on V to Ni or in an f shell in our tests, it told rightly whether a magnet has a net moment or is an antiferromagnet in 4 of 7, gave moments to 7 of 18 that have no magnetic order, and made weak magnets' moments several times too large. Its competing phases and elements may have used any of our builds. Put on one zero, their energies agreed within 0.13 meV per atom in nine of ten, but about one magnetic run in fifty ended in another state."}, "notes": ["The moments are spins alone, and a site's is that within a sphere whose radius is about 0.4 of its atom's shortest bond.", "A label such as La1 counts that element's sites, in the structure's order.", "The values with spin–orbit coupling rest on a further run, with no atom moved and the spins started along c. All the others leave it out.", "The polarisation is averaged over about 0.1 eV.", "r²SCAN can give a metal moments that are too large, or that the real one lacks, and can choose the wrong order."], "caution": "Some of these results are doubtful; see the notes after them.", "values": {"magnetic_order": "ferromagnetic", "kind_of_order_is_decided_in_this_method": true, "net_moment_μB_per_formula_unit": 3.69, "magnetisation_T": 0.17, "site_moments_μB": {"La1": 0.29, "La2": 0.27, "Ge": -0.06, "Bi": -0.04}, "spin_polarisation_at_fermi_level_percent": 52, "with_spin_orbit": {"sizes_of_spin_moments_μB": {"La": 0.27}, "net_spin_moment_μB_per_formula_unit": 3.75}, "without_it_on_the_same_k_points": {"sizes_of_spin_moments_μB": {"La": 0.27}, "net_spin_moment_μB_per_formula_unit": 3.74}, "list_of_orders": [{"order": "parallel spins", "energy_meV_per_magnetic_atom": 0}, {"order": "spins opposed in none of the La2–La2 pairs at 3.93 Å and all at 4.03 Å (0.2 μB on only 4/5 of the La)", "energy_meV_per_magnetic_atom": 7.4}, {"order": "parallel spins (0.2 μB on only 1/5 of the La)", "energy_meV_per_magnetic_atom": 15.6}, {"order": "parallel spins (0.3 μB on only 1/5 of the La)", "energy_meV_per_magnetic_atom": 19.4}]}, "structure": {"cell": {"a": 8.388, "c": 14.485}, "sites": [["La", "4c", 0, 0, 0], ["La", "16l", 0.1545, 0.6545, 0.1393], ["Ge", "8h", 0.3491, 0.8491, 0], ["Bi", "4a", 0, 0, 0.25]], "relaxed_in": "r²SCAN", "starting_structure": "a calculated one from the Alexandria database"}, "ground_state": {"method": "r²SCAN", "program": "dft", "energy_above_hull_meV_per_atom": 17}, "notes_on_the_results": {"notes": ["By their coarse meshes of k-points, the list's energies can be several meV off.", "This is the lowest state found from 15 collinear starts. The list's distances and energies, per La, are from rougher runs with fewer k-points, on the structure relaxed from parallel spins. With the two compared states relaxed and with the full k-points, the best other state lies 6.4 meV per La higher. The list leaves out further states, from +21 up.", "It isn't a half-metal: the minority spin has a gap of 0.17 eV, but the Fermi level lies 0.27 eV above it."]}}